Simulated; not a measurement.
{"formula": "SiTe", "space_group": "R-3m", "property": "band gap", "method": {"name": "HSE06, without phonons or spin–orbit coupling, but for the values that name the coupling", "program": "dft", "known_error": "In our tests HSE06 closed several narrow gaps, of up to 0.3 eV, and an optical one of 0.75 eV. A zero can also be false where the real crystal has a lower symmetry."}, "notes": ["The calculation keeps the crystal's symmetry, so it could miss a gap that needs orbitals or charges to order, or atoms to pair."], "caution": "The crystal's structure or ground state is in some doubt; see the notes after the results.", "structure": {"cell": {"a": 3.858, "c": 23.968}, "sites": [["Si", "6c", 0, 0, 0.1986], ["Te", "6c", 0, 0, 0.4064]], "relaxed_in": "r²SCAN+rVV10", "starting_structure": "a calculated one from the Alexandria database"}, "values": {"band_gap_eV": 0.0, "band_gap_with_spin_orbit_eV": 0.0}, "measured": ["Measured on SiTe (amorphous): optical gap 1.24 eV (mobility edge to mobility edge transition, pump-probe reflectivity)."], "ground_state": {"method": "r²SCAN+rVV10", "program": "dft", "energy_above_hull_meV_per_atom": 132, "band_gap_eV": 0.0, "band_gap_with_spin_orbit_eV": 0.0, "magnetic_order": "none"}, "notes_on_the_results": {"notes": ["The valence and conduction bands overlap, by at least 0.28 eV.", "When HSE06 is made self-consistent with spin–orbit coupling, any gap is still under 0.05 eV.", "The remaining notes are on the crystal's structure and ground state.", "Another structure of this formula, one from Alexandria in space group Cmc2_1, lies 74 meV per atom below the crystal."]}, "run_times": {"this_property": ["HSE06 single point with band energies (4 atoms, 196 k-points, bands at 7 k-points): 20 s on 16 vCPUs (Intel Xeon).", "HSE06+SOC single point with band energies (4 atoms, 196 k-points, bands at 1 k-point): 34 s on 16 vCPUs (AMD EPYC).", "Together these used 14 vCPU-minutes."]}}